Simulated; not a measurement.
{"formula": "C15H11AgCl3N5O3", "space_group": "P-1", "property": "spin–orbit splittings at the band edges", "method": {"name": "r²SCAN with spin–orbit coupling", "program": "dft", "known_error": "In our tests on 11 semiconductors with no atom heavier than tellurium, r²SCAN's split-off energies were typically 5% under the measured ones (in Carrier and Wei, arXiv:cond-mat/0403409), while its gaps are usually too narrow, and its spin splittings have had only one test against measurement (Sakano et al., arXiv:1205.3005)."}, "notes": ["The bands, and so the gap, were made self-consistent with spin–orbit coupling, with no atom moved.", "The crystal has an inversion, which with time reversal keeps every level twofold, so no band's spins are split.", "Coordinates of k are in the reciprocal axes of the conventional cell.", "The remaining notes are on the crystal's structure and ground state.", "r²SCAN+rVV10 puts Cu's and Ag's filled d levels too high, so such a compound's gap is typically 0.6 to 1.1 eV too narrow, and can close."], "structure": {"cell": {"a": 8.099, "b": 9.499, "c": 12.378, "alpha": 79.38, "beta": 83.81, "gamma": 64.53}, "sites": [["Ag", "2i", 0.0816, 0.2972, 0.4549], ["C", "2i", 0.1177, 0.7642, 0.3223], ["C", "2i", 0.1592, 0.2279, 0.0136], ["C", "2i", 0.2173, 0.739, 0.2236], ["C", "2i", 0.2242, 0.4836, 0.2621], ["C", "2i", 0.2783, 0.5916, 0.1925], ["C", "2i", 0.3495, 0.9404, 0.4392], ["C", "2i", 0.3623, 0.6525, 0.996], ["C", "2i", 0.3692, 0.1743, 0.6578], ["C", "2i", 0.3916, 0.5457, 0.0938], ["C", "2i", 0.3843, 0.0207, 0.6878], ["C", "2i", 0.422, 0.623, 0.5612], ["C", "2i", 0.4207, 0.4781, 0.6036], ["C", "2i", 0.4696, 0.6072, 0.903], ["C", "2i", 0.4955, 0.8027, 0.4118], ["C", "2i", 0.5003, 0.6472, 0.4569], ["O", "2i", 0.0397, 0.6861, 0.7437], ["O", "2i", 0.0428, 0.8833, 0.6238], ["O", "2i", 0.0743, 0.8771, 0.7974], ["N", "2i", 0.0526, 0.8153, 0.7224], ["N", "2i", 0.0776, 0.6538, 0.3872], ["N", "2i", 0.1282, 0.5136, 0.3552], ["N", "2i", 0.3411, 0.0844, 0.4057], ["N", "2i", 0.4765, 0.1051, 0.3438], ["H", "2i", 0.0351, 0.2782, 0.0636], ["H", "2i", 0.0667, 0.877, 0.3515], ["H", "2i", 0.2473, 0.8329, 0.1747], ["H", "2i", 0.2342, 0.9351, 0.4902], ["H", "2i", 0.2526, 0.7699, 0.992], ["H", "2i", 0.2582, 0.3679, 0.2419], ["H", "2i", 0.2522, 0.2722, 0.6859], ["H", "2i", 0.2786, -0.0046, 0.7375], ["H", "2i", 0.3667, 0.7175, 0.61], ["H", "2i", 0.3616, 0.4619, 0.6853], ["H", "2i", 0.4438, 0.69, 0.8269], ["Cl", "2i", 0.1358, 0.0949, 0.9398], ["Cl", "2i", 0.189, 0.3821, 0.9212], ["Cl", "2i", 0.3423, 0.1259, 0.1047]], "relaxed_in": "r²SCAN+rVV10", "starting_structure": "a measured one from the Crystallography Open Database"}, "values": {"r²SCAN_gap_without_the_coupling_eV": 1.76, "r²SCAN_gap_with_the_coupling_eV": 1.75, "valence_top_at": "zone-boundary point k = (0, 0.5, 0.5)", "conduction_bottom_at": "zone-boundary point k = (0, 0.5, 0)", "valence_spin_splitting_meV": 0, "valence_spin_splitting_coefficient_α_eV_Å": 0, "conduction_spin_splitting_meV": 0, "conduction_spin_splitting_coefficient_α_eV_Å": 0}, "ground_state": {"method": "r²SCAN+rVV10", "program": "dft", "energy_above_hull_meV_per_atom": 462, "magnetic_order": "none"}, "notes_on_the_results": {"notes": ["Without the coupling, neither edge is a threefold level that lies clear of the other bands, so no split-off energy is given."]}, "run_times": {"this_property": ["r²SCAN single point, 2 runs (76 atoms): 12 s (18 k-points) and 27 s (60 k-points) on 16 vCPUs (AMD EPYC).", "r²SCAN single point with band energies, 3 runs (76 atoms, 18 k-points): from 26 s (bands at 30 k-points) to 74 s (bands at 95 k-points) on 16 vCPUs (AMD EPYC), summing to 2.2 min.", "r²SCAN+SOC single point with band energies (76 atoms, 18 k-points, with a search for the band edges over many further k-points): 50 s on 16 vCPUs (AMD EPYC).", "Together these used 58 vCPU-minutes."]}}